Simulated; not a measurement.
{"formula": "NaTlNpF6", "space_group": "P-31c", "property": "electric field gradients and quadrupole couplings", "method": {"name": "r²SCAN+U (U = 1 eV on Np)", "program": "dft", "known_error": "In our tests on 74 crystals, none a known magnet or with a U, 83 quadrupole couplings lay typically 10% from the measured ones, but small ones can be far off, and in four salts with nearly degenerate d orbitals Fe's Mössbauer splittings were mostly 1.6 to 3 times too large."}, "notes": ["The gradients are for atoms at rest. Vzz is the tensor's principal value of largest size. A coupling is the size of eQVzz/h, for the isotope's tabulated quadrupole moment Q (Stone, IAEA, INDC(NDS)-0833, 2021).", "Spin–orbit coupling is left out, which can move the gradients at and beside Tl and Np. In our tests it moved some heavy elements' by next to nothing, and Bi's in Bi₂Se₃ by over half.", "We haven't compared a gradient at Tl with measurement, so the known error doesn't cover it.", "The gradients are those of the magnetic state, whose order, uneven filling of the orbitals or slight distortion can give a site a gradient or an asymmetry that the structure's symmetry forbids. Where it makes a site's atoms differ, the largest is given. An NQR line leaves out the hyperfine field of that order, which would split it.", "The remaining notes are on the crystal's structure and ground state.", "The ground state's moments on neptunium are the spins alone, without the orbital moments that spin–orbit coupling brings. The real moments on neptunium, and their order, may be quite different, or they may vanish.", "With spin–orbit coupling a gap in r²SCAN+U is usually too narrow, so it needn't be nearer the real one than the gap without.", "r²SCAN+U can choose the wrong magnetic order, or give one to a crystal that really has none."], "caution": "The crystal's structure or ground state is in some doubt; see the notes after the results.", "structure": {"cell": {"a": 6.061, "c": 11.339}, "sites": [["Na", "2c", "1/3", "2/3", 0.25], ["Tl", "2b", 0, 0, 0], ["Np", "2d", "2/3", "1/3", 0.25], ["F", "12i", 0.0167, 0.3801, 0.647]], "relaxed_in": "r²SCAN+U (U = 1 eV on Np)", "starting_structure": "a calculated one from the Alexandria database"}, "values": {"sites": {"Na": {"Vzz_1e21_V_per_m2": 0.25, "asymmetry": 0.0, "Vzz_axis": "along c", "isotope": "23Na", "quadrupole_coupling_size_MHz": 0.634, "highest_NQR_line_MHz": 0.317}, "Tl": {"Vzz_1e21_V_per_m2": -0.72, "asymmetry": 0.0}, "Np": {"Vzz_1e21_V_per_m2": null}, "F": {"Vzz_1e21_V_per_m2": 2.93, "asymmetry": 0.43}}}, "ground_state": {"method": "r²SCAN+U", "program": "dft", "energy_above_hull_meV_per_atom": 66, "magnetic_order": "ferromagnetic", "kind_of_order_is_decided_in_this_method": false}, "notes_on_the_results": {"notes": ["In 10²¹ V/m², Vzz comes out as +23.7 (asymmetry 0.00) at Np. That isn't given as a value, since the f shell may be partly filled, and this calculation can't be relied on for which of its orbitals are filled.", "The remaining notes are on the crystal's structure and ground state.", "The magnetic order is undecided, since the lowest states are too close to rank with confidence.", "The electrons with a U may settle in several states, and this is the lowest that a search found in this cell."]}, "run_times": {"this_property": ["r²SCAN+U single point with electric field gradients (18 atoms, 144 k-points, spin-polarised): 25 s on 16 vCPUs (Intel Xeon)."]}}